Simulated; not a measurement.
{"formula": "Y3CoSi2", "space_group": "Pnma", "property": "band gap", "method": {"name": "HSE06, without phonons or spin–orbit coupling", "program": "dft", "known_error": "In our tests HSE06 closed several narrow gaps, of up to 0.3 eV, and an optical one of 0.75 eV. A zero can also be false where the real crystal has a lower symmetry."}, "notes": ["The remaining notes are on the crystal's structure and ground state.", "r²SCAN puts the magnetic metals Cr, Fe and Co too low in energy beside many of their compounds, so one that has been made can seem unstable, most of all where that element is among its competing phases.", "r²SCAN can give a metal moments that are too large, or that the real one lacks, and can choose the wrong order."], "values": {"band_gap_eV": 0.0}, "structure": {"cell": {"a": 11.327, "b": 4.104, "c": 11.295}, "sites": [["Y", "4c", 0.0611, 0.25, 0.1207], ["Y", "4c", 0.2131, 0.25, 0.8015], ["Y", "4c", 0.3842, 0.25, 0.0582], ["Co", "4c", 0.1292, 0.25, 0.3578], ["Si", "4c", 0.2985, 0.25, 0.4889], ["Si", "4c", 0.4703, 0.25, 0.8137]], "relaxed_in": "r²SCAN", "starting_structure": "a calculated one from the Alexandria database"}, "ground_state": {"method": "r²SCAN", "program": "dft", "energy_above_hull_meV_per_atom": 13, "band_gap_eV": 0.0, "magnetic_order": "ferrimagnetic"}, "notes_on_the_results": {"notes": ["Neither spin has a gap at the Fermi level in HSE06."]}, "run_times": {"this_property": ["HSE06 single point with band energies (24 atoms, 32 k-points, bands at 4 k-points, spin-polarised): 23 min on 32 vCPUs (Intel Xeon).", "HSE06 single point, with its SCF unconverged (24 atoms, 32 k-points, spin-polarised): 3.3 min on 32 vCPUs (Intel Xeon).", "HSE06 single point (24 atoms, 32 k-points, spin-polarised): 41 min on 32 vCPUs (Intel Xeon).", "Together these used 36 vCPU-hours."]}}